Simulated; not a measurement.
{"formula": "Ca2Pd2P", "space_group": "C2/c", "property": "plasma frequency and Fermi velocity", "method": {"name": "r²SCAN", "program": "The DFT code and BoltzTraP2 26.3.1", "known_error": "In our tests on 28 metals, its plasma frequencies missed the measured ones by 13% in the median and were mostly too high, most of all in the magnets Fe and FeSn, at 1.7 and 2.6 times the measured."}, "notes": ["BoltzTraP2 interpolated the bands from 5891 irreducible k-points. The sums over the Fermi surface are at 300 K, without spin–orbit coupling. The plasma frequency is Drude's, unscreened. All electrons are taken to have one mean free path λ, which isn't calculated. Correlations that make electrons heavier are left out."], "values": {"plasma_frequency_eV": 1.66, "rms_fermi_velocity_1e5_m_per_s": 2.96, "resistivity_times_mean_free_path_1e-16_ohm_m2": 56.8, "lowest_plasma_frequency_eV": 1.22, "highest_plasma_frequency_eV": 2.06, "resistivity_times_mean_free_path_along_best_axis_1e-16_ohm_m2": 40.3, "resistivity_times_mean_free_path_along_worst_axis_1e-16_ohm_m2": 88.5}, "structure": {"cell": {"a": 9.65, "b": 5.618, "c": 7.546, "beta": 104.36}, "sites": [["Ca", "8f", 0.1507, 0.1216, 0.1526], ["Pd", "8f", 0.1231, 0.3874, 0.486], ["P", "4e", 0, 0.6754, 0.25]], "relaxed_in": "r²SCAN", "starting_structure": "a calculated one from the Alexandria database"}, "ground_state": {"method": "r²SCAN", "program": "dft", "energy_above_hull_meV_per_atom": 105, "magnetic_order": "none"}, "notes_on_the_results": {"notes": ["The plasma frequency is 2.06 eV at 20° from c, 1.58 at 20° from the normal to the bc plane and 1.22 along b, with a root mean square of 1.66. On their own k-mesh, these sums have 0.24 states per eV and atom at the Fermi level.", "The resistivity times λ is 40.3 × 10⁻¹⁶ Ω m² at 19° from [10−1], 59.9 at 5° from [101] and 88.5 along b, with a harmonic mean of 56.8."]}, "run_times": {"this_property": ["r²SCAN single point with band energies, 14 runs (10 atoms, 240 k-points): from 10 s (bands at 320 k-points) to 63 s (bands at 1,178 k-points) on 16 vCPUs, summing to 6.3 min.", "BoltzTraP2, band interpolation and Boltzmann transport, 4 runs (10 atoms): from 3 s (3 bands, 115 irreducible k-points) to 35 s (4 bands, 2,220 irreducible k-points) on 4 vCPUs (AMD EPYC), summing to 47 s.", "BoltzTraP2, band interpolation and Boltzmann transport (10 atoms, 4 bands, 5,891 irreducible k-points): 2.2 min on 32 vCPUs (AMD EPYC).", "Together these used 2.9 vCPU-hours."]}}